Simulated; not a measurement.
{"formula": "Co6OF11", "space_group": "P1", "property": "orbital make-up of the electronic states", "method": {"name": "r²SCAN+U (U = 2.3 eV on Co), with Löwdin's projections of the states", "program": "our DFT code", "known_error": "In our tests on eleven compounds of Cr to Ni, VASP's U, which acts on other orbitals than our DFT code's, gave the d states 1 to 9 points more of the valence edge, in one made the lowest empty state another band's, and moved the d states' centre up by up to 0.4 eV and the anion's p down by up to 0.6 in the five where those were compared, while another choice of orbitals often changes a share by 10 to 60% of itself."}, "notes": ["Our DFT code projects the states on free atoms' orbitals, made orthogonal by Löwdin's method, and our own script averages over energy, so counts and shares are approximate.", "A shell's centre is the mean energy of the middle 80% of its filled states, over all its element's atoms, and its marks are the means around their 10% and 90% points. Its count includes its share of the bonds, so a formally empty shell has one too.", "What a shell has below the lowest energy that is counted, as in the 2s bands of N, O and F, is left out, so its count can be short.", "Energies are from the valence-band top, and states are counted down to −12 eV. A shell may have gaps between its marks, so its centre is a mean and needn't be a level. Weight in a distant band can pull a mark far out, and the centre too.", "The U lowers the filled states of the shell that it acts on and raises the empty ones, so these figures depend on its size.", "The shares of the highest filled and the lowest empty state are means over any states that are degenerate with them. Those within 0.3 eV can differ, since a flatter band nearby can outweigh that state.", "The rest of the states lies in shells that aren't named, such as most elements' outer s, or in no orbital, as between the atoms. Most metals' empty p shells aren't projected on, so their neighbours' counts and shares take in part of that weight.", "The remaining notes are on the crystal's structure and ground state.", "In our tests on five chlorides and bromides, the gap in r²SCAN with a U was up to 1.5 eV too narrow. We have tested no fluoride, whose gap may be several eV too narrow.", "r²SCAN+U can choose the wrong magnetic order, or give one to a crystal that really has none."], "caution": "The crystal's structure or ground state is in some doubt; see the notes after the results.", "values": {"filled_shells": {"Co 3d": {"electrons_per_atom": 7.1, "centre_eV": -2.64, "lower_mark_eV": -6.1, "upper_mark_eV": -0.3}, "O 2p": {"electrons_per_atom": 5.0, "centre_eV": -2.72, "lower_mark_eV": -5.9, "upper_mark_eV": -0.7}, "F 2p": {"electrons_per_atom": 5.7, "centre_eV": -4.42, "lower_mark_eV": -6.3, "upper_mark_eV": -2.2}}, "shares_within_0.3_eV_of_the_valence_band_top_percent": {"Co 3d": 81, "F 2p": 12, "O 2p": 6, "the rest": 1}, "shares_within_0.3_eV_of_the_conduction_band_bottom_percent": {"Co 3d": 76, "O 2p": 19, "F 2p": 3, "the rest": 2}, "shares_of_the_highest_filled_state_percent": {"Co 3d": 73, "O 2p": 16, "F 2p": 11}, "shares_of_the_lowest_empty_state_percent": {"Co 3d": 78, "O 2p": 15, "F 2p": 4, "the rest": 2}, "other_spins_edge_below_the_valence_band_top_eV": 0.08, "other_spins_edge_above_the_conduction_band_bottom_eV": 2.06, "top_and_bottom_have_opposite_spins": true}, "structure": {"cell": {"a": 4.659, "b": 5.642, "c": 7.865, "alpha": 87.69, "beta": 89.33, "gamma": 89.05}, "sites": [["Co", "1a", 0, 0, 0], ["Co", "1a", 0.0009, 0.3345, 0.6677], ["Co", "1a", 0.029, 0.6471, 0.3236], ["Co", "1a", 0.4855, 0.503, 0.0097], ["Co", "1a", 0.4949, 0.1737, 0.3315], ["Co", "1a", 0.5107, 0.8301, 0.6622], ["O", "1a", 0.2929, 0.4661, 0.2368], ["F", "1a", 0.1916, 0.6385, 0.5639], ["F", "1a", 0.196, 0.9586, 0.2349], ["F", "1a", 0.1977, 0.2958, 0.8977], ["F", "1a", 0.3056, 0.8001, 0.8964], ["F", "1a", 0.3124, 0.1317, 0.5656], ["F", "1a", 0.6932, 0.5335, 0.7737], ["F", "1a", 0.6953, 0.201, 0.1007], ["F", "1a", 0.7159, 0.8629, 0.4258], ["F", "1a", 0.8032, 0.702, 0.1055], ["F", "1a", 0.8006, 0.3778, 0.4361], ["F", "1a", 0.8082, 0.0337, 0.7655]], "relaxed_in": "r²SCAN+U (U = 2.3 eV on Co)", "starting_structure": "a calculated one from the Alexandria database"}, "ground_state": {"method": "r²SCAN+U", "program": "our DFT code", "energy_above_hull_meV_per_atom": 24, "magnetic_order": "ferrimagnetic", "kind_of_order_is_decided_in_this_method": false}, "notes_on_the_results": {"notes": ["The remaining notes are on the crystal's structure and ground state.", "The electrons with a U may settle in several states, and this is the lowest that a search found in this cell."]}, "run_times": {"this_property": ["Our DFT code, r²SCAN+U single point with density of states (18 atoms, 120 k-points, 840-point k-mesh for the density of states, spin-polarised): 4.5 min on 16 vCPUs (AMD EPYC)."]}}